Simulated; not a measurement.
{"formula": "BiPO4", "space_group": "P2_1/m", "property": "point defect", "of": {"defect": "interstitial Bi"}, "method": {"name": "r²SCAN supercell at one k-point, searched from several starting structures in PBEsol, corrected for its size, and set against HSE06's band edges", "program": "VASP 6.6.1, with our DFT code for the band edges and the permittivity, and pydefect 0.10.1 for the correction"}, "notes": ["Charges from +5 to +1 were calculated, in a supercell of 48 atoms whose images lie 9.5 Å apart. There, at one mean-value k-point, away from Γ, VASP relaxed 17 defect structures with PBEsol, and then, with r²SCAN, the best at each charge that the defect held. A relaxation stops, often at its first step in the second functional, once it is predicted to gain under 4 meV more in the first or 8 meV in the second, and that gain is counted. One that runs out of steps may have up to 50 meV left. The size correction (after Kumagai and Oba) uses a static permittivity of 9 to 33 by axis.", "The band edges are HSE06's, by our DFT code, 5.3 eV apart. Aligned by the mean electrostatic potential, HSE06's valence-band top lies 0.56 eV below r²SCAN's, and its conduction-band bottom 0.22 eV above r²SCAN's, whose gap is 4.51 eV with the supercell's settings. These values leave out spin–orbit coupling, which narrows the ground state's gap by 0.65 eV. Unless it is said below, a deep level stays put while those edges move, so its depth changes by that edge's shift.", "Each charge's spin was chosen at a k-point that splits degenerate levels, and in PBEsol unless another came close there, so a higher one may be the true one. Only its likeliest places were calculated, so a lower one may have been missed. Only the nearest neighbours are listed, so longer bonds may be left out.", "The remaining notes are on the crystal's structure and ground state.", "With spin–orbit coupling a gap in r²SCAN is usually too narrow, so it needn't be nearer the real one than the gap without."], "caution": "Some of these results are doubtful; see the notes after them.", "values": {"stable_charges": null, "transition_levels": null, "formation_energy_with_fermi_level_at_valence_band_top_eV": null, "formation_energy_with_fermi_level_in_mid_gap_eV": null}, "structure": {"cell": {"a": 4.729, "b": 7.105, "c": 4.883, "beta": 96.7}, "sites": [["Bi", "2e", 0.1627, 0.25, 0.1398], ["P", "2e", 0.6933, 0.25, 0.6259], ["O", "2e", 0.3675, 0.25, 0.605], ["O", "2e", 0.7639, 0.25, 0.324], ["O", "4f", 0.1741, 0.5801, 0.2094]], "relaxed_in": "r²SCAN", "starting_structure": "a calculated one from the Materials Project"}, "ground_state": {"method": "r²SCAN", "program": "our DFT code", "energy_above_hull_meV_per_atom": 0, "magnetic_order": "none"}, "notes_on_the_results": {"notes": ["The defect's levels aren't settled, since at a charge of +5, +3 and +1 the whole cell rearranged. Started from the same rearrangement, the perfect supercell gains nothing that matters in PBEsol, so the rearrangement is the defect's own, and reaches too far for this cell.", "The study goes on without counting those runs of the defect, so none of the numbers below is settled. That leaves no calculated state at a charge of +5 and +1, though one there may be stable. It may lie far lower, so any formation energy below may be far too high, and any charge beyond those that were calculated is a guess. As the Fermi level rises through the gap, the defect's charge goes from +4 to +3, then +2, then +1, then 0. (+4/+3) lies 0.04 eV above the valence-band top and 5.25 eV below the conduction-band bottom. (+3/+2) lies 2.47 eV above the valence-band top and 2.82 eV below the conduction-band bottom. (+2/+1) isn't settled: at a charge of +1, a state that holds its electron may be missing. (+1/0) isn't settled: at a charge of +1, a state that holds its electron may be missing. It isn't known whether the defect can turn negative. But one of the defect's orbitals is on the border between those that move with their band edge and those that don't, which leaves its level (+4/+3) unsettled.", "At a charge of +3, it has 7 O at 2.28 to 2.68 Å, and 3 O atoms have moved 0.6 to 0.7 Å away from it. At a charge of +2, with one unpaired electron and 73% of the atoms' spin on two Bi, it has 6 O at 2.26 to 2.73 Å, and one Bi atom has moved 1.6 Å away from it. At a charge of +4, with one unpaired electron and 58% of the atoms' spin on five O and one Bi, it has 7 O at 2.24 to 2.64 Å, and one Bi atom has moved 0.7 Å away from it.", "Formation energy, not settled: 3.35 eV with the Fermi level in mid-gap (−4.45 eV at the valence-band top and 8.55 eV or less at the conduction-band bottom), under the conditions of growth that favour the defect most, with a chemical potential, counted from the element at 0 K, of 0.00 eV for Bi, in equilibrium with elemental Bi. Under the conditions that favour it least, it costs 2.98 eV more. Where the energy is below zero, the defect would form until it had moved the Fermi level.", "At a charge of +3 the defect can capture an electron from the conduction-band bottom, which frees 2.82 eV. Its luminescence isn't settled, since its levels aren't, so these numbers are only for information. The atoms then move, by 21.3 amu^½ Å in mass-weighted distance, and give 1.44 eV to phonons, so the emission peaks at 1.38 eV. Of that relaxation, 0.27 eV is the correction for the cell's size, mostly for the ions' polarisation beyond it. The motion and its forces are only those within the cell. By the forces that set off that motion, the phonons' mean energy is 41 meV, and so the Huang–Rhys factor is 35. That makes the band 0.57 eV wide at half its height in the cold, and 0.70 eV at 300 K. The two states' parabolas cross 0.33 eV up, which is the classical barrier to capture without light. Any error in HSE06's gap passes into these energies.", "At a charge of +5, +3 and +1 at least one starting structure didn't settle, or rearranged the whole cell, and is left out. That near the valence-band top, and at so high a charge, (+4/+3) may not lie in the gap at all, given the error of the correction for the cell's size.", "These further numbers aren't settled. States at a charge of +5 and +1 aren't counted, since the whole cell rearranged. If they are counted, then by r²SCAN's own states, at +5, +4, +3, +2 and +1, the metastable (+2/+1) lies 2.25 eV above the valence-band top, (+3/+1) lies 2.36 eV above the valence-band top and the uncounted state at a charge of +5 misses being stable by 0.76 eV. The formation energy in mid-gap is then 2.95 eV, under the conditions of growth that favour the defect most.", "The remaining notes are on the crystal's structure and ground state.", "The crystal's relaxation moved far from the starting structure.", "Without spin–orbit coupling, a wide gap in r²SCAN of an oxide of Bi is typically within about 10% of the measured edge of absorption."], "on_the_method": {"known_error": "This sort of defect wasn't checked systematically, but donors' levels deeper than 0.1 eV were 0.4 eV from measured ones on average, and anion vacancies' 0.6 eV; formation energies were 0.5 eV off for Schottky and Frenkel pairs, nearly all in halides, and a like calculation of neutral oxygen vacancies was 0.8 eV off."}}, "run_times": {"this_property": ["Our DFT code, r²SCAN single point (12 atoms, 60 k-points): 10 s on 4 vCPUs (Intel Xeon).", "Our DFT code, HSE06 single point with band energies (12 atoms, 45 k-points, bands at 8 k-points): 61 s on 16 vCPUs (AMD EPYC).", "Our DFT code, r²SCAN single point with band energies (12 atoms, 108 k-points, bands at 4 k-points): 9 s on 4 vCPUs (AMD EPYC).", "Our DFT code, r²SCAN DFPT Γ-point phonons, permittivity and Born charges with their ground state (12 atoms, 60 k-points, further k-points of its own for the field's response): 26 s on 16 vCPUs (AMD EPYC).", "pydefect, finite-size charge corrections, 26 runs: 2 to 3 s each on 4 vCPUs (AMD EPYC), summing to 55 s.", "Its runs, timed or not, include those on the perfect crystal, and any on an element, but not those behind its hull of competing phases."]}}